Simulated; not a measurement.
{"formula": "CaAg2RuF8", "space_group": "P2/m", "property": "effective masses", "method": {"name": "r²SCAN without spin–orbit coupling or phonons, as the bare bands' conductivity masses, averaged over each edge's carriers at 300 K", "program": "The DFT code and BoltzTraP2 26.3.1"}, "notes": ["A carrier's mass is the harmonic mean over directions.", "The distance to the next band is the least at one k-point, among the states within 0.1 eV of the edge.", "The moments are held in their order, which a real crystal may have lost at 300 K. Another order, even of nearly the same energy, can halve or double a heavy mass.", "Values are capped at 50 mₑ. A heavier mass is only rough, and the interpolation's noise can make it far too light.", "The remaining notes are on the crystal's structure and ground state.", "r²SCAN can choose the wrong magnetic order, or give one to a crystal that really has none."], "caution": "Some of these results are doubtful; see the notes after them.", "values": {"electron_mass_mₑ": "over 50", "electron_masses_by_direction_mₑ": {"along b": 46, "at 2° from [101]": "over 50", "at 17° from [10−1]": "over 50"}, "electron_density_of_states_mass_mₑ": 23, "effective_density_of_conduction_states_at_300_K_per_cm3": 2.8e+21, "distance_to_the_next_conduction_band_of_its_spin_eV": 0.05, "hole_mass_mₑ": "over 50", "hole_masses_by_direction_mₑ": {"along c": 36, "normal to the bc plane": "over 50", "along b": "over 50"}, "hole_density_of_states_mass_mₑ": 26, "effective_density_of_valence_states_at_300_K_per_cm3": 3.3e+21, "distance_to_the_next_valence_band_of_its_spin_eV": 0.06}, "structure": {"cell": {"a": 4.362, "b": 7.057, "c": 5.662, "beta": 94.44}, "sites": [["Ag", "2i", 0, 0.2517, 0], ["Ca", "1g", 0.5, 0, 0.5], ["Ru", "1h", 0.5, 0.5, 0.5], ["F", "2m", 0.0698, 0, 0.2659], ["F", "2n", 0.1357, 0.5, 0.2971], ["F", "4o", 0.3849, 0.2872, 0.6996]], "relaxed_in": "r²SCAN", "starting_structure": "a calculated one from the Alexandria database"}, "ground_state": {"method": "r²SCAN", "program": "dft", "energy_above_hull_meV_per_atom": 64, "magnetic_order": "antiferromagnetic"}, "notes_on_the_results": {"notes": ["Electrons: 46.4 mₑ along b, 65 at 2° from [101] and 170 at 17° from [10−1], with a harmonic mean of 70. Their density-of-states mass, with all bands and valleys, is 23.3 mₑ. At the edge's own wavevector, the next band of its spin lies 0.11 eV higher. Among the states within 0.1 eV of the edge, that vertical distance falls to about 0.05 eV.", "Holes: 36.4 mₑ along c, 160 normal to the bc plane and 280 along b, with a harmonic mean of 80. Their density-of-states mass, with all bands and valleys, is 25.6 mₑ. At the edge's own wavevector, the next band of its spin lies 0.12 eV lower. Among the states within 0.1 eV of the edge, that vertical distance falls to about 0.06 eV.", "The gap of these bands, 0.82 eV, is well under HSE06's, 2.11, so their edges may be other states than the real ones, or have other shapes.", "The magnetic cell is twice as large as the crystal's primitive cell. That folds the bands, so the next band can be the same one, brought from another wavevector.", "The remaining notes are on the crystal's structure and ground state.", "The crystal's relaxation moved far from the starting structure.", "Without a U, the gap in r²SCAN of a compound with moments on an open d shell can be several times too narrow.", "The ground state leaves out spin–orbit coupling, which is strong on Ru, and can change or remove the moments, and with them the order and any gap."], "on_the_method": {"known_error": "We have no test on magnets or on bands as narrow as its electrons' and holes', whose masses depend strongly on the functional, and whose real carriers often hop as small polarons."}}, "run_times": {"this_property": ["r²SCAN single point with band energies, 5 runs (24 atoms, 120 k-points, spin-polarised): from 28 s (bands at 2 k-points) to 2.3 min (bands at 320 k-points) on 16 vCPUs (AMD EPYC), summing to 6.5 min.", "BoltzTraP2, band interpolation and Boltzmann transport (24 atoms, 16 bands, 85 irreducible k-points): 6 s on 4 vCPUs (AMD EPYC).", "Together these used 1.7 vCPU-hours."]}}